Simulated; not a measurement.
{"property": "how strain changes a hop's barrier", "host": "wurtzite GaN", "formula": "GaN", "defect": "an interstitial Zr", "symbol": "Zr_i", "method": "Plane-wave PAW DFT, in a supercell of 156 sites with one k-point away from Γ, Gaussian smearing of 0.01 eV and no symmetry, at 0 K and without vibrations, dispersion or spin–orbit coupling. The starts are the lowest form and the highest saddle of the lowest path for long-range travel that a search with elastic bands had found in r²SCAN, without strain and with an older build. r²SCAN relaxed the atoms to 0.005 eV/Å without strain, and to 0.01 at each strain of the series. The saddle, to twice those forces, came from a minimum-mode search that tested its curvature and order once but not its ends, and was mostly followed by relaxations across that mode and our own Newton steps along it. HSE06 and PBEsol each moved the atoms again, without strain. Each method has its own lattice and elastic constants, and its cutoff's middle is 570 eV in r²SCAN, 510 eV in HSE06 and 510 eV in PBEsol. Each relaxed cell was searched for lower electronic states. A strained one starts from the unstrained structure and magnetic order, so another form may come lower under strain. Dipoles come from the stress less the perfect supercell's, averaged over the defect's own symmetry. Charged formation energies have Kumagai and Oba's correction, with r²SCAN's static permittivity and its slope in the strain. Their dipoles take the band edge's own slope, in place of the program's estimated offset. A barrier is a plain difference of energies.", "known_error": "This kind missed its check against measurements. The main methods missed five measured migration volumes, all small, by 93% of their mean size on average. Only one was in a host with a gap, germanium, where r²SCAN has the right sign but over twice the size. No saddle's anisotropy was checked. A migration volume can depend on the supercell's size, mostly in oxides and Ge. In r²SCAN a larger supercell changed 13 of 77 migration volumes by over 10% and 0.5 Å³, with a median of 19% among those. Ten of them were among the 32 in oxides, and two among the five in Ge.", "definitions": "Strain and stress are positive in tension. The conventional cell's a lies along x and its b in the plane of x and y, and tensors are listed as xx, yy, zz, yz, xz and xy. The elastic dipole is minus the formation energy's slope in the strain, with the atoms' chemical potentials fixed. The relaxation volume is that energy's slope in the pressure, where 1 Å³ is 6.24 meV/GPa. It's the crystal's change of volume at a fixed number of sites. An atom's listed neighbours are only its nearest, and may leave out bonds that are over about a tenth longer. A charged defect's values depend on where its electrons go, and have the Fermi level tied to the valence band's top unless they name the conduction band. Where a strain splits either edge, dipoles and slopes take its mean. The barrier is the saddle's energy over the lowest form's, which needn't lie beside it, and leaves out the defect's formation. The migration dipole is the saddle's less the mean over the lowest form's orientations, and a positive migration volume means that pressure raises the barrier. Under biaxial strain the crystal is a film on the named plane with a free face, and under uniaxial stress a bar along the named direction with free sides, both by linear elasticity. Slopes are for the printed orientation under each equivalent plane or direction. The series takes at each sign the one that lowers the energy most, as if the defect could turn, and does so for the form and the saddle separately, so it gives the easiest copy of this hop, which needn't be enough for long-range travel. The barrier's slopes hold only while a strain splits the lowest form's orientations by less than kT.", "notes": ["In its lowest form the added Zr has taken a site of Ga, and the atom between the sites is the Ga that it ousted.", "Another form lay within 0.15 eV of the lowest, and could fall below it under strain.", "This charge needn't be the stable one at a given Fermi level.", "Without strain, one such path runs only within one plane, or any equivalent one, and the search found none as low that spreads further.", "In r²SCAN the program doubted the state or energy of the saddle (replaced_spins).", "In r²SCAN the search for lower electronic states lowered the saddle by 0.07 eV, and the values are for that lower state.", "At a biaxial strain of +2% in r²SCAN, the saddle may have changed its form, as an atom moved 0.54 Å and its energy is 94 meV lower than the stresses account for.", "At some strains the program doubted the state or energy of the saddle (lower_energy_magnetic_state)."], "host_crystal": {"space_group": "P6_3mc", "a_b_c_Å": {"r²SCAN": [3.184, 3.184, 5.184], "HSE06": [3.185, 3.185, 5.178], "PBEsol": [3.183, 3.183, 5.185]}, "volume_per_atom_Å3": {"r²SCAN": 11.38, "HSE06": 11.37, "PBEsol": 11.37}, "bulk_modulus_GPa": {"r²SCAN": 196, "HSE06": 199, "PBEsol": 189}, "elastic_constants_in_r²SCAN_GPa": {"C11": 362, "C12": 133, "C13": 94, "C33": 400, "C44": 98, "C66": 115}, "band_gap_eV": {"r²SCAN": 2.37, "HSE06": 3.22, "PBEsol": 1.89}, "gap_under_pressure_meV_per_GPa": {"r²SCAN": 35.7, "HSE06": 38.6, "PBEsol": 34.9}}, "lowest_form": {"charge": 2, "net_spin_μB": 0, "structure_in_r²SCAN": {"point_group_within_0.1_Å": "m", "in_words": "One Zr has 3 N at 2.08 to 2.09 Å, 1 Ga at 2.48 Å, 2 N at 2.56 to 2.57 Å and 3 Ga at 2.93 to 2.95 Å, and lies 0.51 Å from a site of Ga, which in the perfect crystal has 4 neighbours at a mean 1.95 Å. One Ga lies between the sites, with 3 N at 1.97 to 1.99 Å, 5 Ga at 2.42 to 2.52 Å and 1 Zr at 2.48 Å. The host's other largest moves are N by 0.31 Å and N by 0.30 Å.", "nearest_atoms_Å": ["Zr 0.75 -0.43 -0.89", "Ga -0.75 0.43 0.89", "N -0.78 2.26 1.63", "N -2.35 -0.45 1.62", "N 0.83 -0.48 1.67", "N 0.87 1.62 -1.19", "N -0.97 -1.55 -1.19", "N 2.56 -1.47 -1.04", "Ga -0.80 2.38 -0.55", "Ga -2.48 -0.50 -0.55", "Ga 0.98 1.43 2.37", "Ga -0.75 -1.57 2.37", "Ga -2.52 1.46 2.36", "N 0.82 -0.47 -3.46", "Ga 2.51 -1.44 -3.01", "Ga 0.84 1.50 -3.12", "Ga -0.88 -1.47 -3.12"]}, "Bader_charges_and_volumes_in_r²SCAN": "Zr +2.16 e and 11.9 Å³; Ga +0.76 e and 10.2 Å³; the perfect host's Ga +1.67 e and 9.2 Å³; the perfect host's N -1.67 e and 13.6 Å³", "elastic_dipole_eV": {"r²SCAN": [33.6, 33.2, 27.4, -0.8, 1.3, -0.3], "HSE06": [32.7, 32.6, 26.9, -0.9, 1.6, -0.1], "PBEsol": [32.5, 32.2, 24.6, -0.9, 1.5, -0.2]}, "relaxation_volume_Å3": {"r²SCAN": 25.6, "HSE06": 24.7, "PBEsol": 25.3}, "relaxation_volume_with_the_Fermi_level_at_the_conduction_band_Å3": {"r²SCAN": 37.1, "HSE06": 37.1, "PBEsol": 36.5}}, "saddle": {"charge": 2, "net_spin_μB": 0, "structure_in_r²SCAN": {"point_group_within_0.1_Å": "m", "in_words": "One Zr lies between the sites, with 3 N at 2.15 to 2.23 Å, 6 Ga at 2.44 to 2.73 Å and 3 N at 2.46 to 2.49 Å. One Ga has 1 N at 1.82 Å, 2 N at 2.01 to 2.06 Å and 1 Zr at 2.44 Å, and lies 0.54 Å from a site of Ga, which in the perfect crystal has 4 neighbours at a mean 1.95 Å. The host's other largest moves are Ga by 0.55 Å, Ga by 0.35 Å and Ga by 0.31 Å. The largest moments, in μB, are -0.14 on Ga and 0.14 on Ga.", "nearest_atoms_Å": ["Ga -0.06 1.00 -0.69", "Zr 0.06 -1.00 0.69", "N -0.09 2.80 -0.96", "N 1.59 -0.12 -1.01", "N -1.71 -0.23 -0.89", "N 1.48 -1.95 1.99", "N -0.06 0.71 1.99", "N -1.67 -2.00 1.69", "Ga 1.73 -2.09 -0.71", "N -0.16 -2.90 -0.89", "Ga -1.93 -2.14 -0.41", "Ga 1.65 -0.08 2.65", "Ga -1.77 -0.11 2.52", "Ga -0.09 -3.03 2.52"]}, "Bader_charges_and_volumes_in_r²SCAN": "Zr +1.75 e and 11.1 Å³; Ga +1.31 e and 10.7 Å³", "elastic_dipole_eV": {"r²SCAN": [31.7, 29.3, 33.7, 0.1, 0.1, 2.0], "HSE06": [30.7, 28.1, 31.8, 0.0, -0.1, 2.2], "PBEsol": [31.4, 28.3, 29.4, -0.2, -0.4, 2.7]}, "relaxation_volume_Å3": {"r²SCAN": 25.8, "HSE06": 24.3, "PBEsol": 25.2}, "relaxation_volume_with_the_Fermi_level_at_the_conduction_band_Å3": {"r²SCAN": 37.2, "HSE06": 36.7, "PBEsol": 36.4}}, "hop": {"largest_moves_between_its_ends": "Zr by (-0.5, 0.8, 0.0) Å", "barrier_eV": {"r²SCAN": 1.68, "HSE06": 1.68, "PBEsol": 1.52}, "migration_dipole_eV": {"r²SCAN": [-1.7, -4.0, 6.2, 0.1, 0.1, 2.0], "HSE06": [-2.0, -4.6, 5.0, 0.0, -0.1, 2.2], "PBEsol": [-1.0, -4.0, 4.8, -0.2, -0.4, 2.7]}, "migration_volume_Å3": {"r²SCAN": 0.1, "HSE06": -0.4, "PBEsol": -0.1}, "slopes_of_the_barrier": {"meV_per_%_of_biaxial_strain": {"(0 0 1)": {"r²SCAN": 87, "HSE06": 89, "PBEsol": 73}}, "meV_per_%_of_strain_under_uniaxial_stress": {"[1 0 0], [1 1 0]": {"r²SCAN": 14, "HSE06": 13, "PBEsol": 4}, "[0 1 0]": {"r²SCAN": 60, "HSE06": 64, "PBEsol": 65}}}, "classical_rates_with_an_assumed_prefactor_of_1e13_per_s": {"at_400_°C": {"log10_of_hops_per_s": {"r²SCAN": 0.4, "HSE06": 0.4, "PBEsol": 1.6}, "factor_at_1_GPa_of_pressure": {"r²SCAN": 0.99, "HSE06": 1.0, "PBEsol": 1.0}, "range_of_the_methods_in_decades": 1.2}, "at_1000_°C": {"log10_of_hops_per_s": {"r²SCAN": 6.3, "HSE06": 6.3, "PBEsol": 7.0}, "factor_at_1_GPa_of_pressure": {"r²SCAN": 0.99, "HSE06": 1.0, "PBEsol": 1.0}, "range_of_the_methods_in_decades": 0.7}}}, "agreement_of_the_methods": "Each of the defect's volumes and slopes has 3 methods. Of the 7 that aren't close to zero, they agree on every sign, and their range is a median 6% of the largest size.", "series_in_r²SCAN": {"hydrostatic_pressure": {"volume_change_%": [-1.5, 0.0, 1.5], "pressure_GPa": [3.05, 0.0, -2.84], "lowest_form": {"mean_distance_from_Zr_to_its_3_nearest_N_Å": [2.074, 2.08, 2.086]}, "saddle": {"mean_distance_from_Zr_to_its_3_nearest_N_Å": [2.168, 2.173, 2.178]}, "barrier_eV": [1.683, 1.682, 1.678]}, "biaxial_strain_on_(0 0 1)": {"strain_%": [-2.0, -1.0, 0.0, 1.0, 2.0], "stress_GPa": [-9.67, -4.67, 0.0, 4.32, 8.31], "volume_change_per_unit_strain": 1.53, "lowest_form": {"mean_distance_from_Zr_to_its_3_nearest_N_Å": [2.052, 2.066, 2.08, 2.094, 2.108]}, "saddle": {"mean_distance_from_Zr_to_its_3_nearest_N_Å": [2.142, 2.158, 2.173, 2.19, 2.32]}, "barrier_eV": [1.463, 1.582, 1.682, 1.752, 1.619]}, "uniaxial_stress_along_[1 0 0]_unless_another_is_named": {"strain_%": [-1.0, 0.0, 1.0], "stress_GPa": [-3.1, 0.0, 2.98], "volume_change_per_unit_strain": 0.52, "lowest_form": {"direction": ["[1 1 0]", null, "[1 0 0]"], "mean_distance_from_Zr_to_its_3_nearest_N_Å": [2.075, 2.08, 2.085]}, "saddle": {"direction": ["[0 1 0]", null, "[1 0 0]"], "mean_distance_from_Zr_to_its_3_nearest_N_Å": [2.169, 2.173, 2.179]}, "barrier_eV": [1.627, 1.682, 1.693]}}, "run_times": ["r²SCAN relaxation and search for lower states of the perfect supercell, in the DFT code (156 atoms): 181 s on 8 vCPUs (AMD EPYC).", "r²SCAN relaxation and search for lower states, in the DFT code (157 atoms): 287 s on 8 vCPUs (AMD EPYC).", "r²SCAN relaxations and searches for lower states under strain of the perfect supercell, in the DFT code, 5 runs (156 atoms): 207 to 513 s each on 8 vCPUs (AMD EPYC).", "r²SCAN relaxations and searches for lower states under strain, in the DFT code (157 atoms): 2,025 s on 8 vCPUs (AMD EPYC).", "r²SCAN saddle search and search for lower states, in the DFT code (157 atoms): 2,371 s on 8 vCPUs (AMD EPYC).", "r²SCAN saddle searches and searches for lower states under strain, in the DFT code (157 atoms): 6,605 s on 8 vCPUs (AMD EPYC).", "HSE06 relaxation and search for lower states of the perfect supercell, in the DFT code (156 atoms): 30 s on one H200.", "HSE06 relaxation and search for lower states, in the DFT code (157 atoms): 34 s on one H200.", "HSE06 saddle search and search for lower states, in the DFT code (157 atoms): 36 s on one H200.", "PBEsol relaxation and search for lower states of the perfect supercell, in the DFT code (156 atoms): 77 s on 8 vCPUs (AMD EPYC).", "PBEsol relaxation and search for lower states, in the DFT code (157 atoms): 178 s on 8 vCPUs (AMD EPYC).", "PBEsol saddle search and search for lower states, in the DFT code (157 atoms): 595 s on 8 vCPUs (AMD EPYC)."]}